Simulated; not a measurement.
{"formula": "BaSb3", "space_group": "C2/m", "property": "Raman spectrum", "method": {"name": "harmonic modes at Γ, from force constants by displacements in r²SCAN+rVV10", "program": "The DFT code, with our own scripts for the modes and their symmetries", "known_error": "In our tests on 8 metals, half of 23 measured Raman lines were met within 2.1%, but three were 13 to 15% off."}, "notes": ["Only a few kinds of bond are examined in naming a mode's motion, so it may also stretch others.", "The lines' areas aren't calculated.", "The k-points can move a metal's low modes far: in our tests a denser mesh raised one by half in one metal, and made a large imaginary one real in another.", "The values leave out spin–orbit coupling."], "caution": "Some of these results are doubtful; see the notes after them.", "structure": {"cell": {"a": 10.831, "b": 8.559, "c": 6.502, "beta": 112.53}, "sites": [["Ba", "4i", 0.1636, 0, 0.323], ["Sb", "4i", 0.4877, 0, 0.7733], ["Sb", "8j", 0.1381, 0.2216, 0.7984]], "relaxed_in": "r²SCAN+rVV10", "starting_structure": "a calculated one from the Materials Project"}, "values": {"lines_allowed_by_symmetry": 12, "strongest_line_cm-1": null, "strongest_line_percent_of_area": null, "strongest_line_efficiency_1e-9_per_cm_per_sr": null, "total_efficiency_1e-9_per_cm_per_sr": null, "lines": [{"frequency_cm-1": 44, "symmetry": "Bg", "kinetic_energy_and_motion": "Sb 52%, Ba 48%"}, {"frequency_cm-1": 58, "symmetry": "Bg", "kinetic_energy_and_motion": "Sb 100%"}, {"frequency_cm-1": 68, "symmetry": "Ag", "kinetic_energy_and_motion": "Sb 52%, Ba 48%"}, {"frequency_cm-1": 77, "symmetry": "Ag", "kinetic_energy_and_motion": "Ba 94%"}, {"frequency_cm-1": 89, "symmetry": "Ag", "kinetic_energy_and_motion": "Sb 96%"}, {"frequency_cm-1": 107, "symmetry": "Bg", "kinetic_energy_and_motion": "Sb 50%, Ba 50%"}, {"frequency_cm-1": 114, "symmetry": "Ag", "kinetic_energy_and_motion": "Sb 55%, Ba 45%"}, {"frequency_cm-1": 140, "symmetry": "Ag", "kinetic_energy_and_motion": "Sb 97%; stretches Sb–Sb"}, {"frequency_cm-1": 157, "symmetry": "Bg", "kinetic_energy_and_motion": "Sb 100%; stretches Sb–Sb"}, {"frequency_cm-1": 159, "symmetry": "Ag", "kinetic_energy_and_motion": "Sb 100%; stretches Sb–Sb"}, {"frequency_cm-1": 168, "symmetry": "Ag", "kinetic_energy_and_motion": "Sb 95%; stretches Sb–Sb"}, {"frequency_cm-1": 168, "symmetry": "Bg", "kinetic_energy_and_motion": "Sb 99%; stretches Sb–Sb"}], "optical_modes_by_where_symmetry_allows_them": {"Raman": "7Ag + 5Bg", "infrared": "4Au + 5Bu"}}, "ground_state": {"method": "r²SCAN+rVV10", "program": "dft", "energy_above_hull_meV_per_atom": 0, "magnetic_order": "none"}, "notes_on_the_results": {"notes": ["In r²SCAN+rVV10 the crystal has no gap, so any laser would be in resonance.", "A separate calculation of its harmonic spectrum, by frozen waves, found no imaginary mode at its own wavevectors."]}, "run_times": {"this_property": ["r²SCAN+rVV10 finite-difference Γ-point phonons with their ground state (8 atoms, 336 k-points): 5.9 min on 16 vCPUs (AMD EPYC)."]}}